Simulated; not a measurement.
{"formula": "Cu3Mn2F12·12H2O", "space_group": "P-1", "property": "surface energy and band edges", "of": {"face": "(1 0 1)", "terminations": ["half a plane of Cu, with H at 0.10 Å beneath it as cut", "half a plane of Cu, with H at 0.10 Å beneath it as cut"]}, "method": {"name": "r²SCAN+U (U = 1.7 eV on Mn) on a slab", "program": "dft"}, "notes": ["The cut leaves half of one plane on each side, and a face that ends in a whole plane can have very different values.", "The slab's two sides end in the same planes, but their atoms may lie differently, so its energy and stress are their means, and any pair of numbers has one for each.", "The slab is bare and stoichiometric. A learned potential (PET-OMat) chose its cut and starting positions, from which r²SCAN+U relaxed it, with its middle held.", "The remaining notes are on the crystal's structure and ground state.", "r²SCAN+U can choose the wrong magnetic order, or give one to a crystal that really has none."], "caution": "Some of these results are doubtful; see the notes after them.", "structure": {"cell": {"a": 7.455, "b": 7.535, "c": 8.091, "alpha": 89.66, "beta": 88.44, "gamma": 86.76}, "sites": [["Cu", "1a", 0, 0, 0], ["Cu", "1e", 0.5, 0.5, 0], ["Cu", "1f", 0.5, 0, 0.5], ["Mn", "1d", 0.5, 0, 0], ["Mn", "1g", 0, 0.5, 0.5], ["O", "2i", 0.0341, 0.2321, 0.1033], ["O", "2i", 0.0749, 0.0995, 0.7856], ["O", "2i", 0.2481, 0.966, 0.4496], ["O", "2i", 0.2561, 0.5142, 0.9071], ["O", "2i", 0.425, 0.5964, 0.2144], ["O", "2i", 0.4815, 0.2431, 0.4144], ["H", "2i", 0.0168, 0.2153, 0.7585], ["H", "2i", 0.022, 0.2261, 0.2272], ["H", "2i", 0.1571, 0.2657, 0.0802], ["H", "2i", 0.2067, 0.1098, 0.7755], ["H", "2i", 0.1649, 0.0712, 0.4392], ["H", "2i", 0.1801, 0.8796, 0.5126], ["H", "2i", 0.1677, 0.6118, 0.9316], ["H", "2i", 0.2573, 0.499, 0.7868], ["H", "2i", 0.2957, 0.6013, 0.2433], ["H", "2i", 0.3968, 0.3269, 0.4724], ["H", "2i", 0.4506, 0.2452, 0.2968], ["H", "2i", 0.4687, 0.7168, 0.2278], ["F", "2i", 0.0039, 0.235, 0.4128], ["F", "2i", 0.0873, 0.582, 0.2941], ["F", "2i", 0.2305, 0.4553, 0.5755], ["F", "2i", 0.2834, 0.902, 0.0274], ["F", "2i", 0.4029, 0.2217, 0.1009], ["F", "2i", 0.4218, 0.1033, 0.7707]], "relaxed_in": "r²SCAN+U (U = 1.7 eV on Mn)", "starting_structure": "a measured one from the Crystallography Open Database", "slab": {"atoms": 159, "thickness_A": 16.7, "surface_cell": {"a": 7.54, "b": 10.85, "gamma": 92.0}}}, "values": {"mean_surface_energy_J_per_m2": null, "ionisation_energy_eV": null, "electron_affinity_eV": null}, "ground_state": {"method": "r²SCAN+U", "program": "dft", "energy_above_hull_meV_per_atom": 0, "magnetic_order": "ferrimagnetic", "kind_of_order_is_decided_in_this_method": false}, "notes_on_the_results": {"notes": ["The slab, or the cell that it's set against, may not have kept the crystal's state of spins and orbitals, since the slab has under a quarter of that cell's gap. So its figures are unreliable, and none is given as a value.", "The cut breaks 4.9 Cu–O (1.95 to 1.98 Å) and 2.4 Cu–F (2.21 to 2.38 Å) bonds per nm², besides 4.9 H–F (1.60 to 1.76 Å) contacts and 2.4 H···O (1.88 Å) hydrogen bonds, for the two new faces together.", "In the slab's middle, the orbitals that have a U started from the crystal's own filling. Near its faces they went on from a thinner slab's, which had started from that too. The free atoms were slightly shaken. Some or all of the outer Mn ions ended in another filling than the crystal's. The outer ions' other fillings weren't searched, and one may lie lower.", "The remaining notes are on the crystal's structure and ground state.", "The magnetic order is undecided, since the lowest states are too close to rank with confidence.", "The gap depends on the order: in r²SCAN+U and on the same k-points, another state, with opposed spins and no net moment, has a gap that is 0.10 eV wider.", "The crystal has moments on Cu, which has no U, and in our tests on such compounds the gap in r²SCAN+U was typically a third of HSE06's."], "on_the_method": {"known_error": "None applies, since it gives no value."}}, "run_times": {"this_property": ["The learned potential PET-OMat, first guess at the structure, which DFT may not use (53 atoms): 20 s on 4 vCPUs (AMD EPYC).", "The learned potential PET-OMat, screening and relaxations of candidate slabs, 8 runs: from 10 s (at most 96 atoms) to 20 min (at most 200 atoms, 12 faces) on 16 vCPUs (AMD EPYC), summing to 40 min.", "r²SCAN+U single point, 34 runs (spin-polarised): from 25 s (53 atoms, 3×3×3 k-mesh) to 42 min (159 atoms, 64 k-points, cell with vacuum) on 16 vCPUs, summing to 4.6 h.", "r²SCAN+U relaxation in a fixed cell, 15 runs (spin-polarised): from 39 s (53 atoms, 30 k-points, 7 steps) to 24 min (159 atoms, 25 k-points, cell with vacuum, 10 steps) on 16 vCPUs, summing to 94 min.", "r²SCAN+U relaxation in a fixed cell (53 atoms, 576 k-points, spin-polarised, 7 steps): 10 min on 32 vCPUs (Intel Xeon).", "r²SCAN+U single point with band energies, 4 runs (spin-polarised): from 13 s (53 atoms, 16 k-points, bands at 1 k-point) to 9.8 min (159 atoms, 64 k-points, bands at 20 k-points, cell with vacuum) on 16 vCPUs (AMD EPYC), summing to 20 min.", "HSE06 single point with band energies (53 atoms, 16 k-points, bands at 1 k-point, spin-polarised): 1.9 min on 16 vCPUs (AMD EPYC).", "HSE06 single point, 2 runs (106 atoms, 6 k-points, spin-polarised, cell with vacuum): 82 to 86 min each on 32 vCPUs (Intel Xeon).", "Together these used 210 vCPU-hours.", "These runs were for 8 cuts of its faces together."]}}